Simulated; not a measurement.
{"formula": "Cu2GeSiTe4", "space_group": "Fmm2", "property": "Bader charges", "method": {"name": "r²SCAN+rVV10, with Bader's analysis of the density", "program": "our DFT code", "known_error": "In our tests on over 100 crystals, our DFT code's and VASP's mean charges of an element differed by 0.01 e in the median, and by about 0.3 e at most, in perchlorates, where our DFT code's match a calculation with all the electrons."}, "notes": ["A Bader charge is not an oxidation state: in a salt it's usually smaller, and in an alloy it also counts how the atoms share the space.", "Our own script averages the atoms' charges, and gives any maximum of the density on a bond between two like atoms of a non-metal or metalloid to those atoms.", "Electrons between the atoms, as in an electride, count as an atom's unless the density has a maximum there.", "The values leave out spin–orbit coupling.", "The remaining notes are on the crystal's structure and ground state.", "r²SCAN+rVV10 puts Cu's and Ag's filled d levels too high, so such a compound's gap is typically 0.6 to 1.1 eV too narrow, and can close."], "values": {"mean_charges_e": {"Cu": 0.23, "Ge": 0.42, "Si": 0.77, "Te": -0.41}, "mean_basin_volumes_Å3": {"Cu": 17.2, "Ge": 23.5, "Si": 17.0, "Te": 35.4}}, "structure": {"cell": {"a": 8.264, "b": 9.548, "c": 10.984}, "sites": [["Cu", "8b", 0.25, 0.25, 0], ["Ge", "4a", 0, 0, 0.2294], ["Si", "4a", 0, 0, 0.7512], ["Te", "8c", 0, 0.2252, 0.6347], ["Te", "8d", 0.2429, 0, 0.8972]], "relaxed_in": "r²SCAN+rVV10", "starting_structure": "a calculated one from the Alexandria database"}, "ground_state": {"method": "r²SCAN+rVV10", "program": "our DFT code", "energy_above_hull_meV_per_atom": 107, "magnetic_order": "none"}, "run_times": {"this_property": ["Our DFT code, r²SCAN+rVV10 single point with Bader charges (8 atoms, 432 k-points): 15 s on 16 vCPUs (AMD EPYC)."]}}